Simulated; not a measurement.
{"formula": "MgZnSeS", "space_group": "P3m1", "property": "effective masses", "method": {"name": "r²SCAN without spin–orbit coupling or phonons, as the bare bands' conductivity masses, averaged over each edge's carriers at 300 K", "program": "The DFT code and BoltzTraP2 26.3.1", "known_error": "In our tests against HSE06 with spin–orbit coupling, r²SCAN's mean masses were 8% off for the electrons of 12 semiconductors and 13% off for the holes of nine, which were mostly too light."}, "notes": ["A carrier's mass is the harmonic mean over directions.", "The distance to the next band is the least at one k-point, among the states within 0.1 eV of the edge.", "Spin–orbit coupling splits a degenerate valence top, and can make the holes' density-of-states mass lighter.", "The remaining notes are on the crystal's structure and ground state.", "The gap in r²SCAN is typically 20 to 30% too narrow, by our tests."], "structure": {"cell": {"a": 3.995, "c": 6.586}, "sites": [["Mg", "1a", 0, 0, 0], ["Zn", "1b", "1/3", "2/3", 0.4793], ["Se", "1b", "1/3", "2/3", 0.8512], ["S", "1a", 0, 0, 0.3727]], "relaxed_in": "r²SCAN", "starting_structure": "a calculated one from the Open Quantum Materials Database"}, "values": {"electron_mass_mₑ": 0.21, "electron_masses_by_direction_mₑ": {"in the ab plane": 0.2, "along c": 0.24}, "electron_density_of_states_mass_mₑ": 0.21, "effective_density_of_conduction_states_at_300_K_per_cm3": 2.4e+18, "conduction_bottom_at": "Γ", "distance_to_the_next_conduction_band_eV": 2.26, "hole_mass_mₑ": 1.5, "hole_masses_by_direction_mₑ": {"in the ab plane": 1.2, "along c": 3.9}, "hole_density_of_states_mass_mₑ": 2.8, "effective_density_of_valence_states_at_300_K_per_cm3": 1.2e+20, "valence_top_at": "Γ", "distance_to_the_next_valence_band_eV": 0.0}, "ground_state": {"method": "r²SCAN", "program": "dft", "energy_above_hull_meV_per_atom": 86, "magnetic_order": "none"}, "notes_on_the_results": {"notes": ["Two bands meet at the valence top."]}, "run_times": {"this_property": ["r²SCAN single point with band energies, 5 runs (4 atoms, 144 k-points): from 9 s (bands at 82 k-points) to 17 s (bands at 320 k-points) on 4 vCPUs (AMD EPYC), summing to 63 s.", "BoltzTraP2, band interpolation and Boltzmann transport (4 atoms, 4 bands, 314 irreducible k-points): 7 s on 4 vCPUs (Intel Xeon).", "Together these used 4.7 vCPU-minutes."]}}